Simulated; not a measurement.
{"step": "MoCp2* → Mo(Cp)* + (Cp)*", "abbreviations": {"Cp": "cyclopentadienyl, C5H5"}, "face": "Mo(110)", "about": "Part of a network of reactions for the thermal atomic layer deposition of Mo on itself. The slab was cut from the crystal at rev-vdW-DF2's lattice (a = 3.149 Å), and is 6.7 Å thick, with its lowest 50% of atoms held. In rev-vdW-DF2's tests of this slab with Cl, CO and an adatom, a finer k-mesh than the energies' moved an energy of adsorption by up to 0.03 eV (1.5%), a wider cell (where the site was the same) by 0.02 eV (0.8%), and more held layers by 0.02 eV (0.9%), where the percentages are of those energies' mean size. ", "method": "Plane-wave PAW DFT in our DFT code. rev-vdW-DF2 made the structures and vibrations, from starts that learned potentials proposed, and r²SCAN+rVV10, optB88-vdW and RPBE are single points on those structures. optB88-vdW is close kin to rev-vdW-DF2, so their agreement shows little, and RPBE has no dispersion, so it binds large fragments too weakly. A star marks what is adsorbed. Each fragment is alone in its cell on a clean face, where a film that grows is crowded and rough. Energies are electronic, with no zero-point energy unless they say so. The slab is Mo100, with its lowest 50 atoms held, in a cell of 1.75 nm² by 25 Å, with a dipole correction. Its k-mesh is 2×2 shifted for structures and 3×3 for energies, which are extrapolated from a Gaussian smearing of 0.2 eV. Each energy had a search for lower electronic states. rev-vdW-DF2's also tested for a magnet, and the other methods have spin only where it found one. Wavenumbers are with the slab held still, so by the reduced mass the stretch of a bond to one of its atoms is too low, by up to about half where that atom is much the lighter. Reactants and products are each at their lowest found, and apart, from runs that aren't among those timed here. Atoms count as bonded within 1.22 times the sum of their covalent radii plus 0.1 Å, and hollows of different stacking aren't told apart.", "search": "The learned potential PET-MAD began 32 scans, and refined the lowest, which it also tried at 24 other places. Another learned potential climbed from 32 copies of the lowest tops. DFT tried 4 of the lowest paths, and a lower one may exist. Moves between sites and conformers are taken to be faster than the step. One calculator jumped between all these structures, which is the likely cause of any warning on its trajectory's energy.", "known_errors": ["Against 15 barriers of small molecules on Ru, Rh, Ir and NiAl, derived from measurements (three are those of functionals that match molecular beams, one of them RPBE), the mean absolute error was 0.41 eV (46% of the mean size) in rev-vdW-DF2, 0.50 (55%) in r²SCAN+rVV10, 0.35 (39%) in optB88-vdW and 0.16 (18%) in RPBE. On average rev-vdW-DF2 put the 7 from the gas 0.56 eV (77%) too low, the 5 splittings on the surface 0.29 eV (31%) too low and the 3 recombinations 0.28 eV (22%) too high. In rev-vdW-DF2, 29 differences between them of over 0.2 eV (0.87 on average) were 58% off, and 86% had the right sign. So rev-vdW-DF2 missed our pass mark (0.2 eV and 25%, with differences under 50% off and 85% right in sign). RPBE met it. Trends between faces are barely tested. No measured case had a halogen, a precursor or a large ligand, or was on Mo or a silicide.", "In all 26 whole reactions that were checked against tabulated enthalpies (of metal halides, carbonyls and RuO₄), all four methods put the way from the gaseous precursor to the film too far uphill, by a mean 1.6 to 1.9 eV a molecule (47% to 57% of the mean size). Their spread doesn't show this error, and how it's shared among the steps is unknown.", "A random 162 steps were searched again on PET-MAD alone, about three times as hard and from another seed. In rev-vdW-DF2 its top was over 0.1 eV lower (about 14% of a typical barrier) in 24, and that much higher in 11. Only 10 of the lower ones were converged saddles that lead to the products, and those were at most 0.5 eV lower.", "As a test of the program alone, VASP made r²SCAN+rVV10 single points on the same structures for 1099 steps of smaller fragments without spin. Its barriers differed from our DFT code's by a mean 0.004 eV (0.6% of their mean size), and by at most 0.03."], "outcome": "The top is a saddle that was converged on DFT's forces, with a negative curvature along its mode. DFT relaxations from its two sides gave the structures before and after it. Those could stop at 0.05 eV/Å, so either may be a shelf and no true minimum.", "top_above_the_reactants_eV": {"rev-vdW-DF2": 0.43, "r²SCAN+rVV10": 0.48, "optB88-vdW": 0.29, "RPBE": 0.16, "range": "0.32 eV, 94% of their mean size (0.19 eV without RPBE)"}, "reaction_energy_eV": {"rev-vdW-DF2": -0.1, "r²SCAN+rVV10": -0.09, "optB88-vdW": -0.06, "RPBE": 0.15, "range": "0.25 eV, of values near zero (0.04 eV without RPBE)", "signs": "differ, but only by RPBE's"}, "rates": {"about": "By transition-state theory, at kT/h over the highest in free energy of the top and the two sides, with no tunnelling, diffusion or count of equivalent paths. Where two fragments meet, a constant is per site, and is to be multiplied by both coverages. The adsorbate's atoms vibrate harmonically on a rigid slab, with imaginary modes and those under 50 cm⁻¹ raised to that, which understates the entropy of what is loosely bound.", "°C": [200, 300, 400], "forward": {"rev-vdW-DF2_zero_point_change_to_the_top_eV": 0.07, "rev-vdW-DF2_prefactor_over_the_top_at_300_°C_per_s": "2.5e+13", "log10_rate_constant_per_s": {"rev-vdW-DF2": [8.1, 9.0, 9.7], "r²SCAN+rVV10": [7.5, 8.6, 9.3], "optB88-vdW": [9.6, 10.3, 10.8], "RPBE": [11.0, 11.4, 11.8], "range": [3.5, 2.8, 2.5], "range_without_RPBE": [2.1, 1.7, 1.5]}}, "backward": {"rev-vdW-DF2_zero_point_change_to_the_top_eV": 0.1, "rev-vdW-DF2_prefactor_over_the_top_at_300_°C_per_s": "4.1e+13", "log10_rate_constant_per_s": {"rev-vdW-DF2": [7.0, 8.1, 9.0], "r²SCAN+rVV10": [6.4, 7.7, 8.6], "optB88-vdW": [8.9, 9.7, 10.3], "RPBE": [12.5, 12.7, 12.8], "range": [6.1, 5.0, 4.2], "range_without_RPBE": [2.5, 2.0, 1.7]}}}, "in_rev-vdW-DF2": {"apart": {"MoCp2*": "Mo to 4 Mo; C to 1 Mo (×4); C to 2 Mo; C to 3 Mo; H to 1 Mo", "Mo(Cp)*": "Mo to 4 Mo; C to 1 Mo; C to 2 Mo (×4)", "(Cp)*": "C to 2 Mo (×4); C to 1 Mo"}, "along_the_path": {"before": {"eV_against_the_top_on_the_structures_mesh": -0.44, "parting_Mo1–C2_Å": 2.43, "bonded": "Mo to 4 Mo; C to 1 Mo (×2); C to 2 Mo (×4); H to 1 Mo"}, "top": {"eV_against_the_top_on_the_structures_mesh": 0.0, "parting_Mo1–C2_Å": 3.42, "bonded": "Mo to 4 Mo; C to 1 Mo (×2); C to 2 Mo (×3)"}, "after": {"eV_against_the_top_on_the_structures_mesh": -0.2, "parting_Mo1–C2_Å": 3.73, "bonded": "Mo to 4 Mo; C to 2 Mo (×4); C to 1 Mo"}}, "at_the_top": {"bonds_to_the_slab_Å": {"Mo1–Mo(s)": [2.49, 2.5, 2.63, 3.03], "C2–Mo(s)": [2.33], "C4–Mo(s)": [2.31], "C6–Mo(s)": [2.41, 2.44], "C8–Mo(s)": [2.33, 2.48], "C10–Mo(s)": [2.35, 2.59]}, "own_bonds_Å": {"C2–C4": 1.45, "C4–C6": 1.47, "C6–C8": 1.49, "C2–C10": 1.45, "C8–C10": 1.5, "Mo1–C12": 2.39, "Mo1–C14": 2.37, "C12–C14": 1.43, "Mo1–C16": 2.39, "C14–C16": 1.43, "Mo1–C18": 2.43, "C16–C18": 1.43, "Mo1–C20": 2.43, "C12–C20": 1.42, "C18–C20": 1.42}, "bader_charge_e": -0.91, "bader_charges_e": {"Mo1": 0.42, "C2": -0.17, "C4": -0.19, "C6": -0.27, "C8": -0.28, "C10": -0.24, "C12": -0.13, "C14": -0.15, "C16": -0.13, "C18": -0.13, "C20": -0.13}, "work_function_eV": {"clean": 4.84, "with_it": 4.25}, "d_band_centre_of_the_bonded_atoms_when_clean_eV": -0.2, "largest_move_of_a_slab_atom_Å": 0.25, "wavenumbers_cm-1": "43i 33 58 65 99 103 130 141 160 240 279 280 287 303 333 492 545 572 576 636 693 709 736 764 767 770 777 813 819 845 856 862 875 889 908 954 992 993 1003 1026 1041 1045 1104 1186 1210 1241 1246 1305 1312 1333 1343 1409 1409 3027 3037 3055 3082 3117 3121 3125 3137 3147 3152", "structure_Å": "Mo1 0.00 0.00 1.89; C2 -2.88 1.77 2.41; H3 -2.24 1.21 3.09; C4 -4.29 1.46 2.27; H5 -4.74 0.59 2.75; C6 -5.04 2.71 2.09; H7 -6.01 2.83 2.56; C8 -4.05 3.83 2.04; H9 -4.23 4.73 2.63; C10 -2.70 3.18 2.15; H11 -1.87 3.73 2.62; C12 0.36 -1.43 3.78; H13 0.10 -2.48 3.71; C14 1.61 -0.84 3.40; H15 2.50 -1.39 3.07; C16 1.52 0.56 3.64; H17 2.32 1.29 3.47; C18 0.22 0.84 4.15; H19 -0.15 1.83 4.42; C20 -0.49 -0.38 4.24; H21 -1.52 -0.51 4.58; Mo(s) -2.02 1.56 0.25; Mo(s) -1.18 -1.12 0.01; Mo(s) 0.69 1.54 0.03; Mo(s) 1.62 -1.08 0.12; Mo(s) -4.81 1.48 0.02; Mo(s) -5.63 4.05 0.13; Mo(s) -2.96 4.08 0.00"}}, "notes": ["Whatever has over nine atoms other than H is in a wider cell than the rest. Each energy is taken against its own cell's clean slab."], "doubts": ["Some of these results are doubtful; see the notes after them."], "notes_on_the_results": {"doubts": ["MoCp2* has a ring that lies on the slab, and holds its Mo by only one carbon, so it's well on the way to splitting.", "Mo(Cp)* has a ring that lies on the slab, and holds its Mo by only one carbon, so it's well on the way to splitting."]}, "run_times": ["a search for a fragment's poses with the learned potential PET-MAD (121 atoms): 434 s on 16 vCPUs (AMD EPYC).", "a search for a step's saddles with the learned potential PET-MAD (121 atoms): 1,015 s on 16 vCPUs (AMD EPYC).", "rev-vdW-DF2 search for a saddle and its ends in our DFT code, with the learned potential PET-MAD choosing the steps, 2 runs (121 atoms): 1,838 to 2,046 s each on 16 vCPUs (AMD EPYC).", "rev-vdW-DF2 relaxation of a slab in our DFT code (100 atoms): 112 s on 16 vCPUs (AMD EPYC).", "rev-vdW-DF2 single point on a slab in our DFT code, with a search for lower electronic states, 3 runs (100 to 121 atoms): 64 to 610 s each on 16 vCPUs (AMD EPYC).", "r²SCAN+rVV10 single point on a slab in our DFT code, with a search for lower electronic states, 2 runs (100 to 121 atoms): 253 to 272 s each on 16 vCPUs (AMD EPYC).", "optB88-vdW single point on a slab in our DFT code, with a search for lower electronic states, 2 runs (100 to 121 atoms): 78 to 133 s each on 16 vCPUs (AMD EPYC).", "RPBE single point on a slab in our DFT code, with a search for lower electronic states, 2 runs (100 to 121 atoms): 63 to 96 s each on 16 vCPUs (AMD EPYC).", "searches for saddles and their ends with a learned potential, and not DFT (121 atoms): 20 s on one shared H100.", "rev-vdW-DF2 force constants of an adsorbate by finite differences in our DFT code, 4 runs (121 atoms): 943 to 1,629 s each on 16 vCPUs (AMD EPYC)."]}